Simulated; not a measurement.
{"formula": "Ca4GdO(BO3)3", "space_group": "Cm", "property": "effective masses", "method": {"name": "r²SCAN without spin–orbit coupling or phonons, as the bare bands' conductivity masses, averaged over each edge's carriers at 300 K", "program": "The DFT code and BoltzTraP2 26.3.1", "known_error": "We have no test on magnets or on bands as narrow as its electrons' and holes', whose masses depend strongly on the functional, and whose real carriers often hop as small polarons."}, "notes": ["A carrier's mass is the harmonic mean over directions.", "The distance to the next band is the least at one k-point, among the states within 0.1 eV of the edge.", "Spin–orbit coupling on its heavy atoms can change the masses markedly.", "The moments are held in their order, which a real crystal may have lost at 300 K. Another order, even of nearly the same energy, can halve or double a heavy mass.", "Values are capped at 50 mₑ. A heavier mass is only rough, and the interpolation's noise can make it far too light.", "The remaining notes are on the crystal's structure and ground state.", "The gap in r²SCAN is typically 20 to 30% too narrow, by our tests.", "r²SCAN can choose the wrong magnetic order, or give one to a crystal that really has none."], "caution": "Some of these results are doubtful; see the notes after them.", "values": {"electron_mass_mₑ": "over 50", "electron_masses_by_direction_mₑ": {"along c": "over 50", "along b": "over 50", "normal to the bc plane": "over 50"}, "electron_density_of_states_mass_mₑ": 27, "effective_density_of_conduction_states_at_300_K_per_cm3": 3.6e+21, "distance_to_the_next_conduction_band_of_its_spin_eV": 0.0, "hole_mass_mₑ": 3.6, "hole_masses_by_direction_mₑ": {"along b": 2.4, "at 15° from [101]": 2.8, "at 28° from [10−1]": 15}, "hole_density_of_states_mass_mₑ": 3.9, "effective_density_of_valence_states_at_300_K_per_cm3": 1.9e+20, "distance_to_the_next_valence_band_of_its_spin_eV": 0.01}, "structure": {"cell": {"a": 8.077, "b": 15.998, "c": 3.552, "beta": 101.28}, "sites": [["Ca", "4b", 0, 0.1127, 0], ["Ca", "4b", 0.1227, 0.3175, 0.3293], ["Gd", "2a", 0.3592, 0, 0.6728], ["B", "2a", 0.7341, 0, 0.3733], ["B", "4b", 0.3093, 0.1944, 0.7549], ["O", "2a", 0.1855, 0, 0.0924], ["O", "2a", 0.5599, 0, 0.2765], ["O", "4b", 0.1521, 0.1718, 0.5572], ["O", "4b", 0.3201, 0.4253, 0.4214], ["O", "4b", 0.3279, 0.269, 0.9502], ["O", "4b", 0.4472, 0.1429, 0.7527]], "relaxed_in": "r²SCAN", "starting_structure": "a measured one from the Crystallography Open Database"}, "ground_state": {"method": "r²SCAN", "program": "dft", "energy_above_hull_meV_per_atom": 0, "magnetic_order": "antiferromagnetic"}, "notes_on_the_results": {"notes": ["Electrons: 80 mₑ along c, 330 along b and 370 normal to the bc plane, with a harmonic mean of 170. Their density-of-states mass, with all bands and valleys, is 27.3 mₑ. At the edge's own wavevector, the next band of its spin lies 0.02 eV higher. Among the states within 0.1 eV of the edge, that vertical distance falls to zero.", "The conduction bottom is probably gadolinium's empty 4f level, as it chiefly was in 161 of the 162 similar crystals with such heavy electrons whose edges we analysed. The electrons' masses then depend strongly on where that level falls, and in one repeat a second code's was nearly three times as heavy.", "The magnetic cell is twice as large as the crystal's primitive cell. That folds the bands, so the next band can be the same one, brought from another wavevector.", "A check of the slopes at some points suggests that the interpolation makes the electrons about 10% too heavy."]}, "run_times": {"this_property": ["r²SCAN single point with band energies, 6 runs (36 atoms, 96 k-points, spin-polarised): from 1.9 min (bands at 61 k-points) to 4.2 min (bands at 160 k-points) on 16 vCPUs (AMD EPYC), summing to 21 min.", "BoltzTraP2, band interpolation and Boltzmann transport (36 atoms, 30 bands, 327 irreducible k-points): 8 s on 4 vCPUs (AMD EPYC).", "Together these used 5.7 vCPU-hours."]}}